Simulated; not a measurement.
{"formula": "Y2Ni2Ir", "space_group": "C2/c", "property": "plasma frequency and Fermi velocity", "method": {"name": "r²SCAN", "program": "The DFT code and BoltzTraP2 26.3.1", "known_error": "In our tests on 28 metals, its plasma frequencies missed the measured ones by 13% in the median and were mostly too high, most of all in the magnets Fe and FeSn, at 1.7 and 2.6 times the measured."}, "notes": ["BoltzTraP2 interpolated the bands from 2471 irreducible k-points. The sums over the Fermi surface are at 300 K, without spin–orbit coupling. The plasma frequency is Drude's, unscreened. All electrons are taken to have one mean free path λ, which isn't calculated. Correlations that make electrons heavier are left out."], "values": {"plasma_frequency_eV": 2.38, "rms_fermi_velocity_1e5_m_per_s": 2.49, "resistivity_times_mean_free_path_1e-16_ohm_m2": 23.5, "lowest_plasma_frequency_eV": 2.04, "highest_plasma_frequency_eV": 2.75, "resistivity_times_mean_free_path_along_best_axis_1e-16_ohm_m2": 19.4, "resistivity_times_mean_free_path_along_worst_axis_1e-16_ohm_m2": 28.5}, "structure": {"cell": {"a": 8.76, "b": 5.274, "c": 7.96, "beta": 103.69}, "sites": [["Y", "8f", 0.1502, 0.1292, 0.1522], ["Ni", "8f", 0.1286, 0.3751, 0.4995], ["Ir", "4e", 0, 0.6565, 0.25]], "relaxed_in": "r²SCAN", "starting_structure": "a calculated one from the Alexandria database"}, "ground_state": {"method": "r²SCAN", "program": "dft", "energy_above_hull_meV_per_atom": 38, "magnetic_order": "none"}, "notes_on_the_results": {"notes": ["The plasma frequency is 2.75 eV at 9° from the normal to the ab plane, 2.29 at 9° from a and 2.04 along b, with a root mean square of 2.38. On their own k-mesh, these sums have 0.63 states per eV and atom at the Fermi level.", "The resistivity times λ is 19.4 × 10⁻¹⁶ Ω m² at 10° from the normal to the ab plane, 24.3 at 10° from a and 28.5 along b, with a harmonic mean of 23.5."]}, "run_times": {"this_property": ["r²SCAN single point with band energies, 9 runs (10 atoms, 256 k-points): from 12 s (bands at 115 k-points) to 25 s (bands at 824 k-points) on 16 vCPUs (AMD EPYC), summing to 3.1 min.", "BoltzTraP2, band interpolation and Boltzmann transport, 4 runs (10 atoms, 6 bands): from 4 s (115 irreducible k-points) to 42 s (2,471 irreducible k-points) on 4 vCPUs (AMD EPYC), summing to 58 s.", "Together these used 53 vCPU-minutes."]}}